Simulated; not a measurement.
{"material": "amorphous Al₆₄Si₂₉La₇ oxynitride with 22% N", "family": "silicate glasses and oxynitrides", "design": {"base": "Al", "second": "Si", "second_percent": 29, "third": "La", "third_percent": 7, "fourth": null, "fourth_percent": 0, "nitrogen": 22}, "nominal_atomic_percent": {"Al": 25.79, "La": 2.82, "N": 13.14, "O": 46.57, "Si": 11.68}, "method": "One cell of this glass, which learned potentials quenched from the melt and DFT then relaxed. One cell's values scatter about the glass's. Springs kept the hot anions from pairing. So fast a quench leaves more disorder than a real glass has, and the composition may really crystallise or unmix. VASP then calculated the cells in r²SCAN+rVV10 at one k-point, without spin. A cell counts as relaxed if no force is over 0.15 eV/Å. A learned potential proposes how the ions follow a strain or a field, and directions in which it slides are pinned. That can leave one cell's modulus a fifth too high. The moduli are Voigt's averages, an upper bound. Neighbours are counted within 1.32 times the cation's usual distance to its three nearest anions, and their means are over the cations. The mean bond length averages each kind of bond's median. The formation energy is from the elements' crystals and molecules, whose runs had their own cutoff and k-meshes, with no correction. ε∞ and the Born charges are plain r²SCAN's. The spectrum is VASP's r²SCAN+U, with a U of 3 eV on La's 4f shell, in Dudarev's form. It is of independent electrons on a 2×2×2 mesh, with the empty bands raised by HSE06's shift from r²SCAN+U's levels. Tauc's line is fitted where α is 30,000 to 200,000 per cm, and no gap is given where it ends well below the cells' lowest transitions. The index is at 633 nm, from ε∞ in a finite field, with that spectrum's dispersion.", "check_against_measurements": {"summary": "Against measurements on dense films and bulk glasses of oxides and oxynitrides, this method's mean error, and its root-mean-square error in a change, were: density 1% low and 5% (45 cases); Young's modulus 18% low and 21% (29 cases); index 1% high and 3% (34 cases); dielectric constant κ 3% low and 37% (76 cases); Tauc gap 13% low and 23% (31 cases, and 1 with no value). Over amorphous materials of all sorts, they were 1% high and 2% for 50 bond lengths, and 1% high and 13% for 53 coordination numbers. No formation energy or thermal conductivity was compared. Those cases had no U on La, so the Tauc gap and the index with it haven't been compared with measurements.", "properties": {"density": {"bar": "met", "least_change_taken_as_resolved": "12%"}, "Young's modulus": {"bar": "missed, with an error in a change of 21% (23% among films), against a bar of 11% and 64% for predicting no change", "least_change_taken_as_resolved": "26%"}, "refractive index": {"bar": "missed, with an error in a change of 4.1% among films, against a bar of 3.5% and 19% for predicting no change", "least_change_taken_as_resolved": "7%"}, "dielectric constant κ": {"bar": "missed, with an error in a change of 37% (45% among films), against a bar of 15% and 90% for predicting no change", "least_change_taken_as_resolved": "57%"}, "Tauc gap": {"bar": "missed, with an error in a change of 23%, against a bar of 9% and 39% for predicting no change", "least_change_taken_as_resolved": "26%"}, "mean bond length": {"bar": "missed, with an error in a change of 2.7% among films, against a bar of 2% and 22% for predicting no change", "least_change_taken_as_resolved": "4%"}, "mean coordination number": {"bar": "missed, with an error in a change of 13% (15% among films), against a bar of 10% and 69% for predicting no change", "least_change_taken_as_resolved": "17%"}}}, "atoms_in_the_cell": {"Al": 25, "La": 2, "N": 13, "O": 45, "Si": 12}, "density_g_per_cm3": 3.272, "youngs_modulus_gpa": 157.439, "mean_coordination": 4.487, "mean_bond_length_angstrom": 1.864, "formation_energy_ev_per_atom": -2.689, "static_dielectric_constant": 8.649, "refractive_index": 1.767, "tauc_gap_ev": 5.062, "bulk_modulus_gpa": 118.599, "shear_modulus_gpa": 61.56, "electronic_dielectric_constant": 3.06, "hse06_gap_between_levels_at_gamma_ev": 4.274, "failures": [], "structure_from_the_learned_potential": {"cubic_cell_side_angstrom": 10.363, "positions_angstrom": {"Al": [[7.867, 3.684, 1.97], [1.387, 6.085, 6.185], [10.116, 7.048, 8.709], [10.088, 7.488, 0.893], [2.691, 6.687, 1.387], [4.18, 0.521, 9.854], [9.091, 10.041, 8.881], [7.264, 0.786, 6.192], [1.538, 9.146, 5.236], [5.119, 6.315, 9.899], [0.112, 4.194, 0.381], [1.217, 1.637, 9.824], [4.03, 0.06, 6.737], [8.089, 5.214, 9.974], [6.354, 9.154, 8.354], [0.561, 7.083, 3.755], [1.871, 4.336, 2.929], [7.369, 6.337, 7.531], [4.256, 5.08, 6.919], [5.15, 2.661, 5.419], [2.181, 5.142, 8.693], [5.404, 7.665, 2.57], [5.583, 2.981, 10.249], [3.248, 1.209, 3.931], [3.168, 3.834, 0.38]], "La": [[9.226, 3.852, 5.074], [8.5, 8.14, 5.341]], "N": [[2.426, 4.555, 6.846], [2.141, 7.391, 5.176], [10.256, 8.748, 9.655], [3.904, 6.142, 8.367], [6.662, 6.734, 3.567], [5.468, 3.719, 6.895], [9.366, 7.244, 2.521], [3.522, 3.941, 2.24], [4.014, 8.581, 6.665], [9.819, 5.973, 10.175], [0.513, 3.52, 2.066], [1.531, 3.435, 9.652], [4.632, 6.106, 5.435]], "O": [[10.013, 1.133, 3.367], [2.876, 10.327, 5.072], [0.549, 9.843, 6.533], [3.333, 2.489, 5.302], [10.24, 6.096, 5.165], [3.986, 2.23, 10.211], [5.721, 4.054, 4.121], [0.081, 0.953, 8.54], [7.538, 9.675, 9.804], [4.866, 1.863, 3.553], [1.093, 6.342, 7.911], [7.333, 5.546, 1.25], [7.922, 2.482, 3.354], [4.421, 6.925, 1.253], [6.709, 2.509, 9.049], [1.351, 3.956, 4.573], [8.96, 7.149, 7.467], [2.499, 8.352, 8.9], [7.763, 2.442, 6.529], [7.989, 4.56, 8.088], [7.918, 0.166, 4.652], [2.607, 0.88, 7.59], [5.075, 8.175, 9.281], [6.594, 8.486, 1.631], [0.212, 1.179, 0.803], [0.816, 2.243, 6.32], [1.574, 8.078, 1.023], [4.325, 8.274, 3.793], [7.883, 0.332, 1.886], [1.724, 6.118, 2.75], [6.142, 3.14, 1.605], [8.462, 4.834, 3.232], [7.951, 10.128, 7.453], [2.351, 0.134, 10.153], [7.348, 5.582, 5.801], [2.353, 5.538, 0.137], [6.804, 6.267, 9.257], [8.703, 3.642, 0.387], [0.193, 8.769, 4.199], [2.109, 1.37, 2.696], [5.5, 0.959, 5.958], [6.659, 7.936, 7.075], [5.012, 0.1, 8.332], [5.431, 0.282, 0.697], [4.815, 4.547, 10.178]], "Si": [[3.852, 7.615, 5.222], [2.035, 3.279, 5.871], [6.077, 5.66, 4.745], [0.625, 1.825, 2.227], [6.923, 3.345, 7.68], [1.051, 0.848, 7.179], [7.992, 6.277, 2.568], [3.868, 7.828, 8.166], [4.962, 3.317, 2.765], [6.823, 9.888, 0.943], [8.403, 0.942, 3.284], [1.585, 9.027, 10.01]]}}, "structure_relaxed_by_dft": {"cubic_cell_side_angstrom": 10.361, "positions_angstrom": {"Al": [[7.871, 3.682, 1.968], [1.386, 6.084, 6.182], [10.121, 7.057, 8.703], [10.087, 7.495, 0.894], [2.689, 6.693, 1.387], [4.177, 0.527, 9.855], [9.083, 10.041, 8.876], [7.253, 0.783, 6.189], [1.519, 9.156, 5.225], [5.125, 6.311, 9.895], [0.13, 4.197, 0.378], [1.217, 1.638, 9.814], [4.016, 0.062, 6.743], [8.103, 5.208, 9.966], [6.348, 9.155, 8.349], [0.56, 7.08, 3.752], [1.879, 4.34, 2.936], [7.378, 6.341, 7.523], [4.249, 5.079, 6.924], [5.152, 2.658, 5.427], [2.178, 5.135, 8.699], [5.398, 7.662, 2.563], [5.584, 2.983, 10.255], [3.256, 1.201, 3.936], [3.17, 3.835, 0.387]], "La": [[9.221, 3.872, 5.084], [8.493, 8.142, 5.332]], "N": [[2.42, 4.549, 6.847], [2.136, 7.402, 5.176], [10.256, 8.754, 9.652], [3.891, 6.135, 8.375], [6.65, 6.723, 3.557], [5.465, 3.721, 6.909], [9.366, 7.232, 2.52], [3.531, 3.939, 2.253], [4.019, 8.576, 6.669], [9.826, 5.98, 10.174], [0.535, 3.517, 2.057], [1.544, 3.435, 9.635], [4.621, 6.102, 5.432]], "O": [[10.014, 1.13, 3.367], [2.867, 10.325, 5.083], [0.533, 9.842, 6.527], [3.335, 2.491, 5.296], [10.236, 6.092, 5.162], [3.987, 2.232, 10.215], [5.723, 4.047, 4.136], [0.068, 0.96, 8.535], [7.535, 9.667, 9.799], [4.875, 1.851, 3.559], [1.09, 6.332, 7.907], [7.332, 5.541, 1.241], [7.927, 2.487, 3.354], [4.418, 6.924, 1.244], [6.723, 2.52, 9.062], [1.346, 3.959, 4.572], [8.965, 7.165, 7.463], [2.507, 8.356, 8.911], [7.755, 2.438, 6.523], [8.01, 4.556, 8.069], [7.907, 0.167, 4.65], [2.592, 0.892, 7.586], [5.089, 8.158, 9.276], [6.595, 8.468, 1.618], [0.218, 1.173, 0.799], [0.801, 2.247, 6.308], [1.575, 8.087, 1.03], [4.33, 8.279, 3.794], [7.877, 0.328, 1.889], [1.731, 6.123, 2.755], [6.147, 3.133, 1.608], [8.455, 4.833, 3.229], [7.938, 10.13, 7.453], [2.355, 0.145, 10.15], [7.356, 5.594, 5.796], [2.346, 5.531, 0.152], [6.805, 6.244, 9.243], [8.718, 3.644, 0.386], [0.179, 8.769, 4.191], [2.113, 1.349, 2.701], [5.489, 0.954, 5.964], [6.653, 7.932, 7.071], [5.0, 0.095, 8.336], [5.425, 0.274, 0.701], [4.815, 4.547, 10.18]], "Si": [[3.848, 7.618, 5.225], [2.033, 3.277, 5.868], [6.074, 5.659, 4.747], [0.633, 1.822, 2.225], [6.927, 3.346, 7.68], [1.033, 0.854, 7.171], [7.985, 6.277, 2.563], [3.868, 7.818, 8.169], [4.971, 3.307, 2.773], [6.821, 9.881, 0.942], [8.402, 0.945, 3.285], [1.581, 9.035, 10.01]]}}, "run_times": ["melt and quench on the learned potential PET-MAD-S 1.6 (with VASP's single points, to correct its pressure), 6 runs (97 to 104 atoms): 11,519 to 12,639 s each on 4 vCPUs (AMD EPYC).", "r²SCAN+rVV10 relaxation in VASP, 6 runs (97 to 104 atoms): 310 to 1,273 s each on 16 vCPUs (AMD EPYC).", "r²SCAN response to a field in VASP, 4 runs (97 to 102 atoms): 1,048 to 1,841 s each on 16 vCPUs (AMD EPYC, Intel Xeon).", "r²SCAN+rVV10 force constants in VASP, 4 runs (97 to 102 atoms): 407 to 602 s each on 16 vCPUs (AMD EPYC, Intel Xeon).", "r²SCAN+rVV10 elastic constants in VASP, 6 runs (97 to 104 atoms): 646 to 1,109 s each on 16 vCPUs (AMD EPYC).", "HSE06 levels in VASP, 4 runs (97 to 102 atoms): 155 to 259 s each on 16 vCPUs (AMD EPYC).", "r²SCAN+U levels in VASP, 4 runs (97 to 102 atoms): 115 to 206 s each on 4 vCPUs (AMD EPYC, Intel Xeon).", "r²SCAN+U optical spectrum in VASP, 4 runs (97 to 102 atoms): 546 to 789 s each on 16 vCPUs (AMD EPYC, Intel Xeon)."]}